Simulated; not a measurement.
{"formula": "KAc2UO6", "space_group": "Pnnm", "property": "electric field gradients and quadrupole couplings", "method": {"name": "r²SCAN+U (U = 1 eV on uranium)", "program": "dft", "known_error": "In our tests on 74 crystals, none a known magnet or with a U, 83 quadrupole couplings lay typically 10% from the measured ones, but small ones can be far off, and in four salts with nearly degenerate d orbitals Fe's Mössbauer splittings were mostly 1.6 to 3 times too large."}, "notes": ["The gradients are for atoms at rest. Vzz is the tensor's principal value of largest size. A coupling is the size of eQVzz/h, for the isotope's tabulated quadrupole moment Q (Stone, IAEA, INDC(NDS)-0833, 2021). A site's number counts its element's sites in the structure's order.", "Spin–orbit coupling is left out, which can move the gradients at and beside U. In our tests it moved some heavy elements' by next to nothing, and Bi's in Bi₂Se₃ by over half.", "We haven't compared a gradient at Ac with measurement, so the known error doesn't cover it.", "The gradients are those of the magnetic state, whose order, uneven filling of the orbitals or slight distortion can give a site a gradient or an asymmetry that the structure's symmetry forbids. Where it makes a site's atoms differ, the largest is given. An NQR line leaves out the hyperfine field of that order, which would split it.", "The remaining notes are on the crystal's structure and ground state.", "The ground state's moments on uranium are the spins alone, without the orbital moments that spin–orbit coupling brings. The real moments on uranium, and their order, may be quite different, or they may vanish.", "In our tests on UO₂, CeO₂ and CeF₃, the gap in r²SCAN+U was about 1 to 3 eV too narrow (against the measured gaps in Chen and Kaltsoyannis, J. Phys. Chem. C 126, 11426, 2022; Lukens et al., Chemical Science, 2023; and Itoh et al., Journal of Luminescence, 2009).", "With spin–orbit coupling a gap in r²SCAN+U is usually too narrow, so it needn't be nearer the real one than the gap without.", "r²SCAN+U can choose the wrong magnetic order, or give one to a crystal that really has none."], "caution": "Some of these results are doubtful; see the notes after them.", "structure": {"cell": {"a": 6.152, "b": 6.388, "c": 9.633}, "sites": [["K", "2a", 0, 0, 0], ["Ac", "4f", 0, 0.5, 0.216], ["U", "2b", 0, 0, 0.5], ["O", "4g", 0.1972, 0.3452, 0], ["O", "8h", 0.1553, 0.1964, 0.3409]], "relaxed_in": "r²SCAN+U (U = 1 eV on uranium)", "starting_structure": "a calculated one from the Alexandria database"}, "values": {"sites": {"K": {"Vzz_1e21_V_per_m2": -6.61, "asymmetry": 0.25, "Vzz_axis": "towards a neighbouring O", "isotope": "39K", "quadrupole_coupling_size_MHz": 9.64, "highest_NQR_line_MHz": 4.87}, "Ac": {"Vzz_1e21_V_per_m2": 27.6, "asymmetry": 0.88}, "U": {"Vzz_1e21_V_per_m2": null}, "O1": {"Vzz_1e21_V_per_m2": -0.95, "asymmetry": 0.16, "isotope": "17O", "quadrupole_coupling_size_MHz": 0.585, "highest_NQR_line_MHz": 0.175}, "O2": {"Vzz_1e21_V_per_m2": -1.15, "asymmetry": 0.77, "isotope": "17O", "quadrupole_coupling_size_MHz": 0.713, "highest_NQR_line_MHz": 0.196}}}, "ground_state": {"method": "r²SCAN+U", "program": "dft", "energy_above_hull_meV_per_atom": 54, "magnetic_order": "ferromagnetic", "kind_of_order_is_decided_in_this_method": false}, "notes_on_the_results": {"notes": ["In 10²¹ V/m², Vzz comes out as −44.8 (asymmetry 0.46) at U. That isn't given as a value, since the f shell may be partly filled, and this calculation can't be relied on for which of its orbitals are filled.", "Where the asymmetry is near 1, Vzz's sign and axis say little.", "The remaining notes are on the crystal's structure and ground state.", "The magnetic order is undecided, since the lowest states are too close to rank with confidence.", "The electrons with a U may settle in several states, and this is the lowest that a search found in this cell."]}, "run_times": {"this_property": ["r²SCAN+U single point with electric field gradients (20 atoms, 96 k-points, spin-polarised): 69 s on 16 vCPUs (Intel Xeon)."]}}